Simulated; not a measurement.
{"formula": "Ni4GaGe3", "space_group": "Pmc2_1", "property": "optical response and colour of a metal", "method": {"name": "r²SCAN", "program": "dft", "known_error": "In our tests on 21 metals, its reflectance near 633 nm missed the measured one by 4 percentage points in the median, but by 19 to 28 in copper, TiN and AuAl₂, and in an earlier test by 38 in VN."}, "notes": ["The spectrum is that of independent particles, without local fields or spin–orbit coupling. The free electrons' damping isn't calculated, but taken as 0.1 eV. The transitions between bands are smeared by 0.1 eV, and their lifetimes, which would smooth peaks and dips, are left out.", "A reflectance is a flat surface's at normal incidence, and the colour is that of its mirror reflection in daylight. They and ε are means over polarisations. The film is free-standing and has that mean ε, and the sunlight is AM1.5G. The sphere is far smaller than the wavelength, and a value for a range is a mean over photon energy.", "The lowest plasmon is taken as the first energy at which ε₁ rises through zero with an ε₂ under 2, or under 5 if that zero is sharp. The strongest peak of energy loss can lie far higher. Over 8 eV ε₁ often grazes zero, so the plasmon can be many eV wide, and another zero could have counted. Its energy hasn't been tested against measurement."], "values": {"unscreened_plasma_energy_of_free_electrons_eV": 4.56, "least_unscreened_plasma_energy_over_polarisations_eV": 2.96, "polarisation_of_plasmon_and_onset": "along a", "lowest_plasmon_eV": 17.82, "interband_onset_eV": null, "reflectance_percent": {"450 nm": 45, "550 nm": 52, "633 nm": 54, "650 nm": 54}, "permittivity_at_633_nm": {"ε1": -1.3, "ε2": 17}, "interband_ε2": {"0.5 eV": 47, "0.75 eV": 41, "1 eV": 38, "1.25 eV": 27, "1.5 eV": 21, "2 eV": 17, "3 eV": 10, "5 eV": 14}, "plasmonic_quality_−ε1/ε2_at_633_nm": 0.08, "colour_CIELAB": {"L*": 77, "a*": -1, "b*": 7, "C*": 7}, "sunlight_absorbed_by_an_opaque_piece_percent": 41, "daylight_through_a_10_nm_film_percent": 28, "width_of_hyperbolic_range_eV": 0.0, "absorption_of_a_small_sphere_in_water_um2_per_um3": {"400 to 700 nm": 18, "700 to 1350 nm": 5.2}, "mean_interband_ε2_from_800_to_2500_nm": 34}, "structure": {"cell": {"a": 3.784, "b": 11.4, "c": 4.907}, "sites": [["Ni", "2a", 0, 0.0037, 0], ["Ni", "2a", 0, 0.2026, 0.2382], ["Ni", "2b", 0.5, 0.301, 0.5122], ["Ni", "2b", 0.5, 0.495, 0.7606], ["Ga", "2a", 0, 0.1865, 0.7363], ["Ge", "2a", 0, 0.4281, 0.494], ["Ge", "2b", 0.5, 0.0712, 0.2664], ["Ge", "2b", 0.5, 0.311, 0.0187]], "relaxed_in": "r²SCAN", "starting_structure": "a calculated one from the Materials Project"}, "ground_state": {"method": "r²SCAN", "program": "dft", "energy_above_hull_meV_per_atom": 20, "magnetic_order": "none"}, "notes_on_the_results": {"notes": ["The free electrons' plasma energy is 4.56 eV (6.1 along a, 3.0 along b and 4.0 along c). The plasmon is given for light polarised along a, where the crystal conducts best. That polarisation's ε₁ first rises through zero at 3.02 eV, but with an ε₂ of 9.1 that is too damped to count as a plasmon. The lowest zero that is sharp, or has little loss, is the plasmon at 17.82 eV.", "Up to 8 eV, the mean ε₂ of the transitions between bands has a local peak of 15 at 4.7 eV. For light polarised along a, the ε₂ of the transitions between bands is already over 1 at 0.3 eV, the lowest energy that is looked at, so no onset is given. A clear window, in which it stays under 1 just above the plasmon, is looked for only where the plasmon lies under 5 eV.", "At 633 nm, by axis, ε is −5.9 + 16i along a, −0.68 + 20i along b and 2.6 + 16i along c. Depending on the polarisation, it reflects 59% along a, 55% along b and 48% along c, a contrast of 11 points.", "The absorption of a small sphere of it in water has no strong, clear peak between 0.5 and 5 eV, but rises to 37 μm² per μm³ by 5 eV. The sphere's plasmon needs ε₁ near −3.5 and a small ε₂.", "From 1.73 eV to 3.02 eV, ε₁ is negative for one polarisation and positive for another, and that is the widest of several such stretches. But to count as hyperbolic it has to be larger in size than ε₂ in both, and no such range is 0.05 eV wide. Within that stretch it comes nearest at 2.20 eV, where ε is −4.9 + 14i along a, −2.1 + 18i along b and 3.8 + 16i along c."]}, "run_times": {"this_property": ["r²SCAN single point with independent-particle optics (16 atoms, 288 k-points, 144-point k-mesh for the optics, 237 bands, k·p interpolation between the k-points): 3.5 min on 4 vCPUs (AMD EPYC)."]}}